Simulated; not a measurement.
{"formula": "FeRhIrAl", "space_group": "F-43m", "property": "orbital make-up of the electronic states", "method": {"name": "r²SCAN, with Löwdin's projections of the states", "program": "our DFT code", "known_error": "In our tests on 61 crystals, our DFT code and VASP agreed within 0.05 eV on a centre and 1 point on a share nine times in ten, but another choice of orbitals often changes a share by 10 to 60% of itself, and typically moves a centre by 0.1 eV, or by 0.3 for an early metal's d and 0.7 for a metal's p."}, "notes": ["Our DFT code projects the states on free atoms' orbitals, made orthogonal by Löwdin's method, and our own script averages over energy, so counts and shares are approximate.", "A shell's centre is the mean energy of the middle 80% of its filled states, over all its element's atoms, and its marks are the means around their 10% and 90% points. Its count includes its share of the bonds, so a formally empty shell has one too.", "Energies are from the Fermi level, and states are counted down to −12 eV, or −17 for Al 3p. A shell may have gaps between its marks, so its centre is a mean and needn't be a level. Weight in a distant band can pull a mark far out, and the centre too.", "Densities of states are of both spins, and are converged to about 5%, except beside narrow peaks and in dips. Those at the Fermi level are averaged over about 0.1 eV, so beside a steep edge they take in its tail.", "The rest of the states lies in shells that aren't named, such as most elements' outer s, or in no orbital, as between the atoms. Most metals' empty p shells aren't projected on, so their neighbours' counts and shares take in part of that weight.", "These states are calculated without spin–orbit coupling, which would split Ir 5d.", "The remaining notes are on the crystal's structure and ground state.", "r²SCAN puts the magnetic metals Cr, Fe and Co too low in energy beside many of their compounds, so one that has been made can seem unstable, most of all where that element is among its competing phases.", "r²SCAN can give a metal moments that are too large, or that the real one lacks, and can choose the wrong order."], "structure": {"cell": {"a": 5.991}, "sites": [["Fe", "4a", 0, 0, 0], ["Rh", "4c", 0.25, 0.25, 0.25], ["Ir", "4d", 0.75, 0.75, 0.75], ["Al", "4b", 0.5, 0.5, 0.5]], "relaxed_in": "r²SCAN", "starting_structure": "a calculated one from the Alexandria database"}, "values": {"filled_shells": {"Fe 3d": {"electrons_per_atom": 6.4, "centre_eV": -4.42, "lower_mark_eV": -6.3, "upper_mark_eV": -2.0}, "Rh 4d": {"electrons_per_atom": 8.4, "centre_eV": -3.58, "lower_mark_eV": -6.1, "upper_mark_eV": -1.7}, "Ir 5d": {"electrons_per_atom": 8.2, "centre_eV": -3.81, "lower_mark_eV": -6.2, "upper_mark_eV": -1.8}, "Al 3p": {"electrons_per_atom": 2.4, "centre_eV": -4.77, "lower_mark_eV": -7.6, "upper_mark_eV": -1.8}}, "states_at_the_fermi_level_per_eV_per_atom": 0.53, "mean_states_per_eV_per_atom_in_ranges_from_the_fermi_level": {"−1.5 to 0 eV": 0.26, "−0.3 to 0 eV": 0.26, "0 to 0.3 eV": 1.07, "0 to 1.5 eV": 0.98}, "shares_at_the_fermi_level_percent": {"Fe 3d": 48, "Rh 4d": 27, "Ir 5d": 10, "Al 3p": 7, "the rest": 8}, "states_at_the_fermi_level_per_eV_per_atom_of_its_element": {"Fe 3d": 1.01, "Rh 4d": 0.58, "Ir 5d": 0.22, "Al 3p": 0.14}}, "ground_state": {"method": "r²SCAN", "program": "our DFT code", "energy_above_hull_meV_per_atom": 3, "magnetic_order": "ferromagnetic"}, "notes_on_the_results": {"notes": ["Within 1.5 eV of the Fermi level the density of states, per eV and atom and averaged over about 0.1 eV, is highest (1.42) at +0.25 eV. It stays above half of that from +0.08 to +1.23 eV. Within 1.5 eV of the Fermi level it is lowest (0.070) at −0.45 eV."]}, "run_times": {"this_property": ["Our DFT code, r²SCAN single point with density of states (4 atoms, 10×10×10 k-mesh, 19×19×19 k-mesh for the density of states, spin-polarised): 39 s on 4 vCPUs (AMD EPYC)."]}}